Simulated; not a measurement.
{"formula": "C8H5KO4", "space_group": "Pca2_1", "property": "refractive index and optical absorption", "method": {"name": "r²SCAN+rVV10 by independent particles, moved to HSE06's gap, without excitons, local fields, phonons or spin–orbit coupling", "program": "dft", "known_error": "In our tests on 54 crystals with direct gaps over 1.2 eV, it missed the refractive index measured below the gap by 3% on average, while Abbe numbers were about a quarter too high, and absorption near the edge was often only half the measured."}, "notes": ["Local fields would lower the index and the absorption most for light polarised perpendicular to its layers. In our tests on four layered semiconductors, that index less the one within the layers was 0.2 to 0.6 too high, so a large birefringence may be half the real one, and a small one many times too small or of the wrong sign.", "Coordinates of k are in the reciprocal axes of the conventional cell.", "The remaining notes are on the crystal's structure and ground state.", "The gap in r²SCAN+rVV10 is typically 20 to 30% too narrow, by our tests."], "values": {"refractive_index_at_long_wavelengths": 1.71, "electronic_permittivity": 2.91, "refractive_index_at_589_nm": 1.74, "refractive_index_at_589_nm_by_polarisation": {"along a": 1.79, "along b": 1.83, "along c": 1.6}, "birefringence_at_long_wavelengths": 0.207, "birefringence_at_589_nm": 0.231, "abbe_number": 26, "onset_of_direct_absorption_at_1_per_μm_eV": 4.7, "onset_above_band_gap_eV": 0.02, "onset_of_direct_absorption_at_10_per_μm_eV": 4.77, "direct_absorption_at_589_nm_per_μm": 0, "efficiency_of_an_ideal_solar_cell_0.5_μm_thick_by_direct_absorption_percent": 0.0}, "structure": {"cell": {"a": 9.493, "b": 13.056, "c": 6.332}, "sites": [["K", "4a", 0.095, 0.0368, 0.0106], ["H", "4a", 0.0496, 0.5325, 0.1375], ["H", "4a", 0.1194, 0.7829, 0.2048], ["H", "4a", 0.1501, 0.5888, 0.5888], ["H", "4a", 0.2602, 0.4763, 0.3397], ["H", "4a", 0.2697, 0.3029, 0.492], ["C", "4a", 0.0534, 0.4565, 0.2065], ["C", "4a", 0.063, 0.2611, 0.387], ["C", "4a", 0.056, 0.7076, 0.7733], ["C", "4a", 0.059, 0.6104, 0.6815], ["C", "4a", 0.0712, 0.1589, 0.4957], ["C", "4a", 0.1711, 0.4252, 0.3204], ["C", "4a", 0.1767, 0.3276, 0.4071], ["C", "4a", 0.177, 0.7788, 0.7469], ["O", "4a", -0.0016, 0.8527, 0.1657], ["O", "4a", 0.1481, 0.0917, 0.4165], ["O", "4a", 0.1621, 0.8723, 0.7435], ["O", "4a", 0.2013, 0.7317, 0.2284]], "relaxed_in": "r²SCAN+rVV10", "starting_structure": "a measured one from the Crystallography Open Database"}, "ground_state": {"method": "r²SCAN+rVV10", "program": "dft", "energy_above_hull_meV_per_atom": 163, "magnetic_order": "none"}, "notes_on_the_results": {"notes": ["Every transition is moved up by 0.95 eV, which makes the least direct gap 4.70 eV, as in HSE06. The band gap in HSE06 is 4.68 eV, and without phonons nothing is absorbed between the two.", "The transition across r²SCAN+rVV10's least direct gap, at a point near k = (0.34, 0, 0), is weak: its Kane energy 2|p|²/m is 0.14 eV, as a mean over polarisations (0.36 along a, 0.00 along b and 0.07 along c). The first transition at that point whose mean Kane energy is 1 eV or more lies 0.38 eV higher. But absorption is strong just above that gap, so the transition across the least direct gap doesn't describe the edge.", "The polarisations' onsets lie close together: their spread, from where one reaches 1 per μm to where all do, is 0.01 eV.", "Up to 12 eV, the mean ε₂, smoothed by 0.1 eV, has 7 peaks, of which the lowest in energy and the most prominent are 4.2 at 5.8 eV, 2.7 at 8.0 eV, 1.3 at 8.6 eV and 2.0 at 11.1 eV.", "The onsets share the error of HSE06's gap. In our tests on crystals other than halides to which it gave 4 to 6 eV, HSE06 missed 14 measured band gaps by 0.4 eV on average, nearly always too narrow, and 28 edges of absorption by as much, either way."]}, "run_times": {"this_property": ["HSE06 single point with band energies (72 atoms, 8 k-points, bands at 7 k-points): 48 s on 32 vCPUs (AMD EPYC).", "r²SCAN+rVV10 single point with independent-particle optics (72 atoms, 45 k-points, 323 bands, k·p interpolation between the k-points): 1.7 min on 16 vCPUs (AMD EPYC).", "r²SCAN+rVV10 single point with independent-particle optics (72 atoms, 45 k-points, 1 k-point for the optics, 112 empty bands): 72 s on 16 vCPUs (AMD EPYC).", "Together these used 71 vCPU-minutes."]}}